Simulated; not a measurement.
{"formula": "Ba2AuZn3Ga4", "space_group": "P-4m2", "property": "relaxed structure and formation energy", "method": {"name": "r²SCAN", "program": "dft", "known_error": "On alloys and other crystals with few anions or none in our tests, it missed measured formation enthalpies by 0.05 eV per atom and volumes by 1.5% on average. Its competing phases and elements may have used any of our builds. Put on one zero, their energies agreed within 0.13 meV per atom in nine of ten, but about one magnetic run in fifty ended in another state."}, "notes": ["A learned potential took the relaxation's first steps, and DFT finished it. No distortion of lower symmetry was looked for, except any that an order of spins or orbitals brings, so the crystal may be unstable against one.", "The values with spin–orbit coupling rest on a further run, with no atom moved. All the others leave it out.", "The hull is built from a list of measured and predicted phases of these elements, in the same method. Most of those were relaxed by a learned potential and then loosely by DFT, which in a few left the potential's cell as it was.", "In our tests the cohesive energies of 22 transition metals missed by 0.4 eV per atom on average, and a compound carries its elements' errors in proportion.", "The states at the Fermi level are averaged over about 0.1 eV.", "A label such as Zn1 counts that element's sites, in the structure's order.", "The formation energy is relative to bcc Ba, fcc Au, hcp Zn and α-Ga.", "Our list of phases has no other structure of this formula, so none was compared."], "structure": {"cell": {"a": 4.536, "c": 10.799}, "sites": [["Ba", "2g", 0, 0.5, 0.2495], ["Au", "1a", 0, 0, 0], ["Zn", "1b", 0.5, 0.5, 0], ["Zn", "2g", 0, 0.5, 0.6264], ["Ga", "1c", 0.5, 0.5, 0.5], ["Ga", "1d", 0, 0, 0.5], ["Ga", "2g", 0, 0.5, 0.8758]], "relaxed_in": "r²SCAN", "before_relaxation": {"source": "a calculated one from the Alexandria database", "space_group": "P-4m2", "cell": {"a": 4.645, "c": 10.672}, "sites": [["Ba", "2g", 0, 0.5, 0.2485], ["Au", "1a", 0, 0, 0], ["Zn", "1b", 0.5, 0.5, 0], ["Zn", "2g", 0, 0.5, 0.6275], ["Ga", "1c", 0.5, 0.5, 0.5], ["Ga", "1d", 0, 0, 0.5], ["Ga", "2g", 0, 0.5, 0.8777]]}}, "values": {"formation_energy_eV_per_atom": -0.423, "energy_above_hull_meV_per_atom": 61, "cohesive_energy_eV_per_atom": 2.75, "band_gap_eV": 0.0, "states_at_fermi_level_per_eV_per_atom": 0.47, "unenhanced_sommerfeld_coefficient_mJ_per_K2_per_mol_of_atoms": 1.11, "density_g_per_cm3": 7.08, "volume_Å3_per_atom": 22.22, "magnetic_order": "none", "formation_energy_with_spin_orbit_eV_per_atom": -0.427, "band_gap_with_spin_orbit_eV": 0.0, "states_at_fermi_level_with_spin_orbit_per_eV_per_atom": 0.46, "dimensions_of_bonding": 3, "is_polar": false, "nearest_neighbours_Å": {"Au–Ga": 2.63, "Zn–Ga": 2.63, "Ba–Zn": 3.48}, "neighbours": {"Ba": "6 Zn (4 at 3.48 and 2 at 3.52 Å), 8 Ga (4 at 3.48 and 4 at 3.53 Å) and 2 Au at 3.52 Å", "Au": "4 Ga at 2.63 Å, 4 Zn at 3.21 Å and 4 Ba at 3.52 Å", "Zn1": "4 Ga at 2.63 Å, 4 Au at 3.21 Å and 4 Ba at 3.52 Å [distorted cuboctahedron]", "Zn2": "5 Ga (4 at 2.65 and 1 at 2.69 Å) and 4 Ba at 3.48 Å", "Ga1 and Ga2": "4 Zn at 2.65 Å, 4 Ga at 3.21 Å and 4 Ba at 3.53 Å", "Ga3": "2 Au at 2.63 Å, 3 Zn (2 at 2.63 and 1 at 2.69 Å) and 4 Ba at 3.48 Å"}, "lowest_mixture_of_other_formulas": [{"formula": "BaGa4", "space_group": "I4/mmm", "share_of_atoms": 0.365, "formation_energy_eV_per_atom": -0.509, "structure_is_from": "the Materials Project"}, {"formula": "BaZn13", "space_group": "Fm-3c", "share_of_atoms": 0.323, "formation_energy_eV_per_atom": -0.216, "structure_is_from": "the Materials Project"}, {"formula": "BaAuGa", "space_group": "P2_13", "share_of_atoms": 0.3, "formation_energy_eV_per_atom": -0.738, "structure_is_from": "OQMD"}, {"formula": "BaGa2", "space_group": "P6/mmm", "share_of_atoms": 0.011, "formation_energy_eV_per_atom": -0.577, "structure_is_from": "the Materials Project"}], "energy_above_that_mixture_meV_per_atom": 61}, "notes_on_the_results": {"notes": ["No lower state came from starting with parallel spins."]}, "run_times": {"relaxation_and_ground_state": ["The learned potential PET-MAD, first guess at the structure, which DFT may not use (10 atoms): 9 s on 4 vCPUs (Intel Xeon).", "r²SCAN single point, 5 runs (10 atoms): from 14 s (144 k-points, light settings) to 25 s (144 k-points, spin-polarised, light settings) on 4 vCPUs (AMD EPYC), summing to 1.8 min.", "r²SCAN relaxation, 2 runs (10 atoms): 12 s (192 k-points, 6 steps) and 17 s (384 k-points, 4 steps) on 16 vCPUs (AMD EPYC).", "r²SCAN single point with band energies (10 atoms, 196 k-points, bands at 121 k-points): 18 s on 16 vCPUs (AMD EPYC).", "r²SCAN single point with density of states (10 atoms, 147 k-points, 1,176-point k-mesh for the density of states): 11 s on 16 vCPUs (AMD EPYC).", "r²SCAN+SOC single point with density of states (10 atoms, 147 k-points, 1,176-point k-mesh for the density of states): 49 s on 16 vCPUs (AMD EPYC).", "Together these used 36 vCPU-minutes."]}}